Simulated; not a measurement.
{"material": "VB on Ge(110)", "family": "metallic compounds on silicon and germanium", "design": {"semiconductor": "Ge", "face": "(110)", "contact": "VB"}, "name": "VB on Ge(110)", "semiconductor": "Ge", "semiconductor_face": "(110)", "contact": "VB", "contact_structure": "relaxed from COD 2107291", "contact_space_group": "Cmcm", "spin": "none, so any magnetic order is left out", "terminating_element": null, "segregated_element": null, "method": "Periodic cells of alternating semiconductor and contact, each with two interfaces and its own orientation of the contact, which takes the strain. The learned potential PET-MAD chose each cell's endings and arrangement. Our DFT code then relaxed all but the semiconductor's middle in r²SCAN (PAW, 480 eV). A barrier joins r²SCAN's Fermi level to the bulk's HSE06 band edges through the electrostatic potential in that middle, with spin–orbit coupling in the valence edge. It and the interface energy are means of the cell's two interfaces. The interface energy is against the bulk semiconductor and the strained contact, whose strain energy is the learned potential's, at the chemical potentials given, which are in the middle of any range that is left free, and against the pure element for any added atoms. That with no reservoir has each cell at the potentials that favour it least, of those that the two crystals allow. A relaxation has settled once its forces are under 0.12 eV/Å and the next step promises under 0.03 eV, or once they are under 0.35 eV/Å and two steps have gained under 0.03 eV.", "check_against_measurements": {"summary": "This method failed its comparison with measurements on such contacts. Against published barriers of 12 compound contacts on Si and Ge, half of them sputtered nitrides and most with one reading, it was 0.30 eV off (root mean square). The difference between two contacts was 0.36 eV off, which is worse than the 0.26 eV of predicting none, and had the right sign in only 7 of 18 pairs that differ by 0.2 eV or more. Three of the nitrides, including the worst miss, had an amorphous layer at the interface, which the calculation lacks, but it fails without them too. SiGe and interface energies are unchecked. So these values are this method's, and aren't known to be a real contact's.", "properties": {}}, "known_limit": "In the comparison with measurements, six of the seven contacts on Ge whose electron barriers were calculated under 0.35 eV measure 0.49 to 0.60 eV. So a low calculated electron barrier on Ge, or a high one for holes, is probably not a real contact's.", "notes": ["with one cell, the barrier is that of the arrangement found, and another search could give a different one", "every interface is clean and at 0 K; the search lets the outer 3 to 4 Å of each crystal mix, which for a reactive metal can take up most or all of the contact, as that may be only 11 Å thick", "the search is short and can miss the lowest arrangement, and the barriers have no image lowering or band bending", "the k-mesh is shifted to leave out the zone's centre, so states at a band's very edge aren't sampled; a negative barrier means that the Fermi level lies in the band, and its size is rough", "VASP supplied the band edges' small steps from the k-mesh to the true extrema, and the spin–orbit shift"], "electron_barrier_eV": 0.35, "hole_barrier_eV": 0.31, "hse06_band_gap_eV": 0.65, "interface_energy_J_per_m2": 1.8, "interface_energy_with_no_reservoir_J_per_m2": 2.13, "values_are": "means over the cells", "cells_without_a_result": 0, "barrier_standard_error_eV": 0.14, "barrier_standard_error_is": "from the 0.14 eV by which such a contact's cells usually scatter", "chemical_potentials_against_the_elements_eV": {"Ge": 0.0, "V": -0.92, "B": -0.92}, "cells": [{"contact_face": "(010)", "contact_strains_percent": [-0.7, -4.0], "area_angstrom2": 68.3, "formula": "B64Ge79V67", "electron_barrier_eV": 0.35, "hole_barrier_eV": 0.31, "interface_energy_J_per_m2": 1.8, "k_mesh": [6, 2, 1], "largest_force_eV_per_angstrom": 0.065, "relaxation_settled": true, "thickest_mixed_layer_angstrom": 0.0, "contact_atoms": 131, "contact_atoms_over_3.6_angstrom_from_the_semiconductors": 99, "structure_from_the_learned_potential": {"lattice_angstrom": [[0.0, 5.676, 0.0], [-12.04, 0.0, 0.0], [-3.006, 1.579, 42.619]], "species": ["V", "V", "V", "V", "V", "V", "V", "V", "B", "B", "B", "B", "B", "B", "B", "B", "B", "B", "B", "B", "B", "B", "B", "B", "V", "V", "V", "V", "V", "V", "V", "V", "V", "Ge", "Ge", "Ge", "Ge", "Ge", "Ge", "Ge", "Ge", "Ge", "Ge", "Ge", "Ge", "Ge", "Ge", "Ge", "Ge", "Ge", "Ge", "Ge", "Ge", "Ge", "Ge", "Ge", "Ge", "Ge", "Ge", "Ge", "Ge", "Ge", "Ge", "Ge", "Ge", "Ge", "Ge", "Ge", "Ge", "Ge", "Ge", "Ge", "Ge", "Ge", "Ge", "Ge", "Ge", "Ge", "Ge", "Ge", "Ge", "Ge", "Ge", "Ge", "Ge", "Ge", "Ge", "Ge", "Ge", "Ge", "Ge", "Ge", "Ge", "Ge", "Ge", "Ge", "Ge", "Ge", "Ge", "Ge", "Ge", "Ge", "Ge", "Ge", "Ge", "Ge", "Ge", "Ge", "Ge", "Ge", "Ge", "Ge", "V", "V", "V", "V", "V", "V", "V", "V", "V", "V", "B", "B", "B", "B", "B", "B", "B", "B", "B", "B", "B", "B", "B", "B", "B", "B", "V", "V", "V", "V", "V", "V", "V", "V", "V", "V", "V", "V", "V", "V", "V", "V", "B", "B", "B", "B", "B", "B", "B", "B", "B", "B", "B", "B", "B", "B", "B", "B", "V", "V", "V", "V", "V", "V", "V", "V", "V", "V", "V", "V", "V", "V", "V", "V", "B", "B", "B", "B", "B", "B", "B", "B", "B", "B", "B", "B", "B", "B", "B", "B", "V", "V", "V", "V", "V", "V", "V", "V"], "cartesian_positions_angstrom": [[-9.503, 4.798, -16.489], [-6.488, 4.798, -16.489], [-0.471, 1.96, -16.464], [-3.48, 1.96, -16.463], [-9.498, 1.959, -16.465], [-6.493, 1.959, -16.464], [-3.476, 4.798, -16.454], [-0.474, 4.798, -16.454], [-7.995, 3.371, -15.782], [-7.995, 0.545, -15.78], [-11.0, 3.379, -15.773], [-4.99, 3.379, -15.772], [-10.999, 0.539, -15.77], [-4.991, 0.54, -15.768], [-1.975, 3.381, -15.737], [-1.975, 0.537, -15.736], [-7.995, 4.797, -14.863], [-4.992, 4.797, -14.832], [-10.997, 4.797, -14.831], [-10.983, 1.96, -14.829], [-5.005, 1.96, -14.827], [-1.975, 1.96, -14.809], [-1.974, 4.794, -14.764], [-7.995, 1.958, -14.763], [-9.478, 3.402, -14.071], [-6.515, 3.402, -14.07], [-6.514, 0.514, -14.057], [-9.478, 0.513, -14.057], [-3.512, 0.565, -14.047], [-0.438, 0.567, -14.047], [-3.523, 3.355, -14.041], [-0.426, 3.353, -14.04], [-7.985, 1.92, -12.472], [-1.974, 2.01, -12.421], [-1.97, 4.794, -12.433], [-5.215, 2.012, -12.405], [-10.772, 2.008, -12.405], [-4.911, 4.806, -12.382], [-11.086, 4.805, -12.38], [-8.002, 4.721, -12.353], [-8.025, 0.094, -10.103], [-2.004, 1.221, -10.062], [-5.999, 1.529, -10.045], [-10.061, 1.511, -10.032], [-11.921, 5.537, -10.034], [-4.138, 5.556, -10.029], [-2.006, 2.766, -8.088], [-8.024, 4.321, -8.069], [-6.036, 2.88, -8.01], [-10.013, 2.878, -8.009], [-4.006, 4.208, -8.004], [-0.005, 4.202, -8.0], [-2.007, 1.419, -6.02], [-10.033, 1.419, -6.02], [-6.02, 1.419, -6.02], [0.0, 0.0, -6.02], [-8.027, 0.0, -6.02], [-4.013, 0.0, -6.02], [0.0, 4.257, -4.013], [-8.027, 4.257, -4.013], [-4.013, 4.257, -4.013], [-10.033, 2.838, -4.013], [-6.02, 2.838, -4.013], [-2.007, 2.838, -4.013], [-10.033, 1.419, -2.007], [-6.02, 1.419, -2.007], [-2.007, 1.419, -2.007], [-8.027, 0.0, -2.007], [-4.013, 0.0, -2.007], [0.0, 0.0, -2.007], [-8.027, 4.257, 0.0], [-4.013, 4.257, 0.0], [0.0, 4.257, 0.0], [-6.02, 2.838, 0.0], [-2.007, 2.838, 0.0], [-10.033, 2.838, 0.0], [-6.02, 1.419, 2.007], [-2.007, 1.419, 2.007], [-10.033, 1.419, 2.007], [-4.013, 0.0, 2.007], [0.0, 0.0, 2.007], [-8.027, 0.0, 2.007], [-4.013, 4.257, 4.013], [0.0, 4.257, 4.013], [-8.027, 4.257, 4.013], [-2.007, 2.838, 4.013], [-10.033, 2.838, 4.013], [-6.02, 2.838, 4.013], [-2.007, 1.419, 6.02], [-10.033, 1.419, 6.02], [-6.02, 1.419, 6.02], [0.0, 0.0, 6.02], [-8.027, 0.0, 6.02], [-4.013, 0.0, 6.02], [-8.022, 4.201, 8.002], [-2.002, 2.888, 8.002], [-12.032, 4.265, 8.04], [-6.011, 2.825, 8.041], [-4.007, 4.281, 8.054], [-10.03, 2.811, 8.052], [-0.13, 0.087, 9.996], [-6.154, 1.321, 9.995], [-10.016, 1.337, 10.059], [-3.999, 0.072, 10.063], [-8.093, 5.406, 10.117], [-2.069, 1.675, 10.114], [-0.245, 4.916, 12.334], [-6.267, 2.166, 12.332], [-3.521, 4.874, 12.353], [-9.537, 2.203, 12.352], [-6.639, 4.939, 12.402], [-0.619, 2.138, 12.402], [-3.384, 2.065, 12.44], [-9.403, 5.019, 12.442], [-8.003, 0.74, 14.007], [-1.982, 0.661, 14.009], [-1.979, 3.573, 14.022], [-4.979, 0.677, 14.022], [-7.998, 3.504, 14.023], [-10.999, 0.725, 14.024], [-10.995, 3.53, 14.03], [-4.976, 3.546, 14.032], [-3.471, 2.115, 14.717], [-9.49, 4.961, 14.718], [-0.475, 2.124, 14.778], [-6.495, 4.952, 14.779], [-6.48, 2.118, 14.805], [-0.46, 4.959, 14.804], [-3.483, 4.954, 14.817], [-9.502, 2.123, 14.817], [-3.475, 0.703, 15.732], [-3.476, 3.53, 15.734], [-9.495, 3.547, 15.734], [-9.495, 0.698, 15.733], [-6.486, 0.696, 15.734], [-0.467, 0.705, 15.733], [-0.466, 3.539, 15.738], [-6.486, 3.538, 15.739], [-1.974, 2.118, 16.42], [-7.993, 4.959, 16.421], [-10.997, 4.961, 16.426], [-4.977, 2.116, 16.427], [-11.004, 2.122, 16.445], [-4.984, 4.955, 16.446], [-7.988, 2.12, 16.447], [-1.969, 4.957, 16.447], [-6.486, 3.539, 18.086], [-3.477, 3.536, 18.083], [-0.466, 3.539, 18.085], [-9.496, 3.541, 18.083], [-6.486, 0.7, 18.086], [-3.476, 0.702, 18.084], [-0.466, 0.702, 18.085], [-9.496, 0.7, 18.083], [-4.982, 2.118, 18.773], [-1.972, 2.119, 18.77], [-11.0, 2.119, 18.774], [-7.992, 2.119, 18.774], [-4.98, 4.956, 18.775], [-1.973, 4.956, 18.774], [-11.002, 4.957, 18.771], [-7.99, 4.957, 18.771], [-4.981, 3.537, 19.781], [-1.972, 3.537, 19.78], [-11.001, 3.539, 19.779], [-7.991, 3.539, 19.78], [-4.981, 0.7, 19.781], [-1.972, 0.701, 19.78], [-11.001, 0.7, 19.78], [-7.991, 0.7, 19.78], [-3.477, 2.119, 20.469], [-0.467, 2.12, 20.467], [-9.496, 2.12, 20.467], [-6.486, 2.12, 20.469], [-3.477, 4.957, 20.469], [-0.467, 4.958, 20.467], [-9.496, 4.958, 20.467], [-6.486, 4.957, 20.469], [-4.981, 3.539, 22.119], [-1.973, 3.539, 22.116], [-11.001, 3.539, 22.114], [-7.989, 3.539, 22.117], [-4.981, 0.701, 22.119], [-1.973, 0.701, 22.117], [-11.001, 0.701, 22.114], [-7.989, 0.701, 22.117], [-3.478, 2.119, 22.808], [-0.468, 2.119, 22.802], [-9.495, 2.119, 22.802], [-6.485, 2.119, 22.808], [-3.478, 4.957, 22.808], [-0.468, 4.956, 22.802], [-9.495, 4.956, 22.802], [-6.485, 4.957, 22.808], [-3.478, 3.538, 23.815], [-0.468, 3.538, 23.81], [-9.495, 3.538, 23.81], [-6.484, 3.538, 23.815], [-3.478, 0.7, 23.816], [-0.467, 0.7, 23.807], [-9.496, 0.7, 23.808], [-6.485, 0.7, 23.816], [-1.973, 2.12, 24.499], [-11.001, 2.121, 24.495], [-7.99, 2.12, 24.499], [-4.981, 2.12, 24.51], [-1.972, 4.957, 24.499], [-11.001, 4.956, 24.495], [-7.99, 4.957, 24.499], [-4.981, 4.958, 24.509]]}, "structure_relaxed_in_r2scan": {"lattice_angstrom": [[0.0, 5.676, 0.0], [-12.04, 0.0, 0.0], [-3.028, 1.615, 42.563]], "species": ["V", "V", "V", "V", "V", "V", "V", "V", "B", "B", "B", "B", "B", "B", "B", "B", "B", "B", "B", "B", "B", "B", "B", "B", "V", "V", "V", "V", "V", "V", "V", "V", "V", "Ge", "Ge", "Ge", "Ge", "Ge", "Ge", "Ge", "Ge", "Ge", "Ge", "Ge", "Ge", "Ge", "Ge", "Ge", "Ge", "Ge", "Ge", "Ge", "Ge", "Ge", "Ge", "Ge", "Ge", "Ge", "Ge", "Ge", "Ge", "Ge", "Ge", "Ge", "Ge", "Ge", "Ge", "Ge", "Ge", "Ge", "Ge", "Ge", "Ge", "Ge", "Ge", "Ge", "Ge", "Ge", "Ge", "Ge", "Ge", "Ge", "Ge", "Ge", "Ge", "Ge", "Ge", "Ge", "Ge", "Ge", "Ge", "Ge", "Ge", "Ge", "Ge", "Ge", "Ge", "Ge", "Ge", "Ge", "Ge", "Ge", "Ge", "Ge", "Ge", "Ge", "Ge", "Ge", "Ge", "Ge", "Ge", "Ge", "V", "V", "V", "V", "V", "V", "V", "V", "V", "V", "B", "B", "B", "B", "B", "B", "B", "B", "B", "B", "B", "B", "B", "B", "B", "B", "V", "V", "V", "V", "V", "V", "V", "V", "V", "V", "V", "V", "V", "V", "V", "V", "B", "B", "B", "B", "B", "B", "B", "B", "B", "B", "B", "B", "B", "B", "B", "B", "V", "V", "V", "V", "V", "V", "V", "V", "V", "V", "V", "V", "V", "V", "V", "V", "B", "B", "B", "B", "B", "B", "B", "B", "B", "B", "B", "B", "B", "B", "B", "B", "V", "V", "V", "V", "V", "V", "V", "V"], "cartesian_positions_angstrom": [[-9.518, 4.759, -16.444], [-6.5, 4.759, -16.444], [-0.489, 1.92, -16.43], [-3.489, 1.92, -16.43], [-9.513, 1.919, -16.442], [-6.504, 1.919, -16.441], [-3.488, 4.757, -16.42], [-0.49, 4.757, -16.42], [-8.009, 3.335, -15.754], [-8.009, 0.508, -15.756], [-11.018, 3.337, -15.736], [-4.999, 3.338, -15.736], [-11.019, 0.503, -15.738], [-4.998, 0.504, -15.738], [-1.989, 3.341, -15.715], [-1.989, 0.495, -15.715], [-8.009, 4.762, -14.823], [-4.989, 4.759, -14.788], [-11.029, 4.759, -14.787], [-11.004, 1.92, -14.786], [-5.015, 1.921, -14.785], [-1.989, 1.92, -14.784], [-1.989, 4.754, -14.735], [-8.01, 1.922, -14.746], [-9.48, 3.364, -14.035], [-6.539, 3.364, -14.033], [-6.529, 0.485, -14.025], [-9.49, 0.485, -14.027], [-3.506, 0.529, -14.025], [-0.471, 0.528, -14.025], [-3.518, 3.307, -14.014], [-0.46, 3.306, -14.013], [-8.002, 1.874, -12.452], [-1.988, 1.948, -12.366], [-1.987, 4.682, -12.24], [-5.225, 1.974, -12.378], [-10.792, 1.976, -12.376], [-4.933, 4.776, -12.372], [-11.086, 4.773, -12.369], [-8.012, 4.72, -12.329], [-8.026, 0.078, -10.062], [-2.003, 1.258, -9.984], [-5.942, 1.453, -9.993], [-10.111, 1.447, -9.988], [-11.98, 5.511, -10.016], [-4.072, 5.517, -10.017], [-2.005, 2.789, -8.05], [-8.023, 4.306, -8.044], [-6.028, 2.875, -8.015], [-10.019, 2.875, -8.014], [-4.0, 4.202, -7.984], [-0.009, 4.2, -7.981], [-2.007, 1.419, -6.02], [-10.033, 1.419, -6.02], [-6.02, 1.419, -6.02], [0.0, 0.0, -6.02], [-8.027, 0.0, -6.02], [-4.013, 0.0, -6.02], [0.0, 4.257, -4.013], [-8.027, 4.257, -4.013], [-4.013, 4.257, -4.013], [-10.033, 2.838, -4.013], [-6.02, 2.838, -4.013], [-2.007, 2.838, -4.013], [-10.033, 1.419, -2.007], [-6.02, 1.419, -2.007], [-2.007, 1.419, -2.007], [-8.027, 0.0, -2.007], [-4.013, 0.0, -2.007], [0.0, 0.0, -2.007], [-8.027, 4.257, 0.0], [-4.013, 4.257, 0.0], [0.0, 4.257, 0.0], [-6.02, 2.838, 0.0], [-2.007, 2.838, 0.0], [-10.033, 2.838, 0.0], [-6.02, 1.419, 2.007], [-2.007, 1.419, 2.007], [-10.033, 1.419, 2.007], [-4.013, 0.0, 2.007], [0.0, 0.0, 2.007], [-8.027, 0.0, 2.007], [-4.013, 4.257, 4.013], [0.0, 4.257, 4.013], [-8.027, 4.257, 4.013], [-2.007, 2.838, 4.013], [-10.033, 2.838, 4.013], [-6.02, 2.838, 4.013], [-2.007, 1.419, 6.02], [-10.033, 1.419, 6.02], [-6.02, 1.419, 6.02], [0.0, 0.0, 6.02], [-8.027, 0.0, 6.02], [-4.013, 0.0, 6.02], [-7.994, 4.214, 8.008], [-1.974, 2.879, 8.01], [-11.999, 4.24, 8.024], [-5.979, 2.852, 8.026], [-3.971, 4.29, 8.037], [-9.992, 2.804, 8.036], [-0.07, 0.02, 9.992], [-6.093, 1.392, 9.993], [-9.987, 1.334, 10.041], [-3.968, 0.081, 10.043], [-8.006, 5.464, 10.099], [-1.981, 1.623, 10.098], [-0.358, 4.934, 12.369], [-6.377, 2.144, 12.371], [-3.585, 4.903, 12.351], [-9.605, 2.173, 12.354], [-6.7, 4.94, 12.404], [-0.682, 2.136, 12.403], [-3.467, 2.08, 12.453], [-9.486, 4.997, 12.453], [-8.055, 0.734, 14.018], [-2.036, 0.667, 14.017], [-2.038, 3.563, 14.014], [-5.018, 0.671, 14.022], [-8.056, 3.513, 14.014], [-11.038, 0.729, 14.021], [-11.028, 3.535, 14.027], [-5.007, 3.54, 14.029], [-3.524, 2.112, 14.73], [-9.542, 4.964, 14.73], [-0.529, 2.125, 14.78], [-6.549, 4.951, 14.78], [-6.51, 2.116, 14.799], [-0.492, 4.959, 14.798], [-3.526, 4.951, 14.803], [-9.545, 2.125, 14.802], [-3.52, 0.698, 15.737], [-3.519, 3.53, 15.739], [-9.538, 3.546, 15.739], [-9.539, 0.702, 15.737], [-6.532, 0.696, 15.74], [-0.512, 0.704, 15.74], [-0.512, 3.541, 15.741], [-6.531, 3.535, 15.741], [-2.017, 2.117, 16.429], [-8.036, 4.958, 16.429], [-11.04, 4.961, 16.429], [-5.02, 2.114, 16.433], [-11.046, 2.124, 16.435], [-5.026, 4.952, 16.437], [-8.035, 2.119, 16.444], [-2.016, 4.956, 16.443], [-6.524, 3.537, 18.085], [-3.516, 3.536, 18.083], [-0.507, 3.538, 18.083], [-9.534, 3.539, 18.081], [-6.525, 0.699, 18.084], [-3.515, 0.698, 18.084], [-0.506, 0.7, 18.084], [-9.535, 0.701, 18.083], [-5.02, 2.118, 18.764], [-2.01, 2.118, 18.762], [-11.04, 2.119, 18.761], [-8.029, 2.119, 18.767], [-5.02, 4.956, 18.765], [-2.011, 4.956, 18.767], [-11.04, 4.957, 18.76], [-8.028, 4.956, 18.762], [-5.02, 3.536, 19.776], [-2.01, 3.536, 19.775], [-11.04, 3.538, 19.772], [-8.028, 3.539, 19.775], [-5.02, 0.699, 19.776], [-2.01, 0.7, 19.774], [-11.04, 0.7, 19.772], [-8.028, 0.699, 19.774], [-3.513, 2.118, 20.461], [-0.504, 2.119, 20.456], [-9.534, 2.119, 20.456], [-6.524, 2.118, 20.462], [-3.514, 4.956, 20.461], [-0.503, 4.956, 20.456], [-9.534, 4.956, 20.455], [-6.524, 4.956, 20.462], [-5.018, 3.536, 22.106], [-2.009, 3.536, 22.105], [-11.037, 3.538, 22.1], [-8.026, 3.537, 22.105], [-5.018, 0.699, 22.108], [-2.007, 0.699, 22.104], [-11.038, 0.699, 22.103], [-8.028, 0.699, 22.104], [-3.513, 2.118, 22.792], [-0.503, 2.118, 22.787], [-9.532, 2.118, 22.787], [-6.522, 2.118, 22.793], [-3.513, 4.955, 22.794], [-0.503, 4.955, 22.788], [-9.531, 4.955, 22.786], [-6.522, 4.955, 22.794], [-3.512, 3.536, 23.803], [-0.501, 3.537, 23.797], [-9.533, 3.537, 23.797], [-6.522, 3.536, 23.803], [-3.51, 0.699, 23.802], [-0.501, 0.699, 23.795], [-9.532, 0.699, 23.795], [-6.524, 0.699, 23.802], [-2.007, 2.118, 24.481], [-11.037, 2.119, 24.475], [-8.028, 2.118, 24.481], [-5.017, 2.118, 24.489], [-2.007, 4.956, 24.481], [-11.037, 4.954, 24.474], [-8.028, 4.956, 24.482], [-5.016, 4.955, 24.486]]}}], "notes_on_the_results": {"notes": ["the search could add or remove atoms at the chemical potentials given, as if from a reservoir, and the interface energy includes what that gained; had the two crystals been their only source, with pure elements left over, the same cells would give 2.13 J/m², or less if those elements reacted in turn"]}, "run_times": ["structure search with the learned potential PET-MAD, 8 runs (116 to 210 atoms): 726 to 1,258 s each on 16 vCPUs (AMD EPYC).", "r²SCAN relaxation in our DFT code (210 atoms): 428 s on 16 vCPUs (AMD EPYC).", "r²SCAN single point in our DFT code (210 atoms): 415 s on 60 vCPUs (AMD EPYC)."]}